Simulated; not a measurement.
{"step": "CH3CH(CH3)OH* → CH3CH(CH2)OH* + H*", "face": "Pt(111)", "about": "Part of a network of reactions for the thermal atomic layer deposition of Pt on itself. The slab was cut from the crystal at rev-vdW-DF2's lattice (a = 3.954 Å), and is 6.8 Å thick, with its lowest 50% of atoms held. In rev-vdW-DF2's tests of this slab with Cl, CO and an adatom, a finer k-mesh than the energies' moved an energy of adsorption by up to 0.02 eV (1.5%), a wider cell (where the site was the same) by 0.03 eV (1.7%), and more held layers by 0.04 eV (2.7%), where the percentages are of those energies' mean size.", "method": "Plane-wave PAW DFT in our DFT code. rev-vdW-DF2 made the structures and vibrations, from starts that learned potentials proposed, and r²SCAN+rVV10, optB88-vdW and RPBE are single points on those structures. optB88-vdW is close kin to rev-vdW-DF2, so their agreement shows little, and RPBE has no dispersion, so it binds large fragments too weakly. A star marks what is adsorbed. Each fragment is alone in its cell on a clean face, where a film that grows is crowded and rough. Energies are electronic, with no zero-point energy unless they say so. The slab is Pt76, with its lowest 38 atoms held, in a cell of 1.29 nm² by 25 Å, with a dipole correction. Its k-mesh is 2×2 shifted for structures and 3×3 shifted for energies, which are extrapolated from a Gaussian smearing of 0.2 eV. Each energy had a search for lower electronic states. rev-vdW-DF2's also tested for a magnet, and the other methods have spin only where it found one. Wavenumbers are with the slab held still, so by the reduced mass the stretch of a bond to one of its atoms is too low, by up to about half where that atom is much the lighter. Reactants and products are each at their lowest found, and apart, from runs that aren't among those timed here. Free molecules and solids were relaxed in rev-vdW-DF2 too, in cells and meshes of their own, and each method has one cutoff for them and the slab. Atoms count as bonded within 1.22 times the sum of their covalent radii plus 0.1 Å, and hollows of different stacking aren't told apart.", "search": "The learned potential PET-MAD began 18 scans and 40 guesses with the bonds half made, and refined the lowest, which it also tried at 24 other places. Another learned potential climbed from 32 copies of the lowest tops. DFT tried 3 of the lowest paths, and a lower one may exist. Moves between sites and conformers are taken to be faster than the step. One calculator jumped between all these structures, which is the likely cause of any warning on its trajectory's energy.", "known_errors": ["Against 15 barriers of small molecules on Ru, Rh, Ir and NiAl, derived from measurements (three are those of functionals that match molecular beams, one of them RPBE), the mean absolute error was 0.41 eV (46% of the mean size) in rev-vdW-DF2, 0.50 (55%) in r²SCAN+rVV10, 0.35 (39%) in optB88-vdW and 0.16 (18%) in RPBE. On average rev-vdW-DF2 put the 7 from the gas 0.56 eV (77%) too low, the 5 splittings on the surface 0.29 eV (31%) too low and the 3 recombinations 0.28 eV (22%) too high. In rev-vdW-DF2, 29 differences between them of over 0.2 eV (0.87 on average) were 58% off, and 86% had the right sign. So rev-vdW-DF2 missed our pass mark (0.2 eV and 25%, with differences under 50% off and 85% right in sign). RPBE met it. Trends between faces are barely tested. No measured case had a halogen, a precursor or a large ligand, or was on Mo or a silicide.", "A random 162 steps were searched again on PET-MAD alone, about three times as hard and from another seed. In rev-vdW-DF2 its top was over 0.1 eV lower (about 14% of a typical barrier) in 24, and that much higher in 11. Only 10 of the lower ones were converged saddles that lead to the products, and those were at most 0.5 eV lower.", "As a test of the program alone, VASP made r²SCAN+rVV10 single points on the same structures for 1099 steps of smaller fragments without spin. Its barriers differed from our DFT code's by a mean 0.004 eV (0.6% of their mean size), and by at most 0.03."], "outcome": "The top is a saddle that was converged on DFT's forces, with a negative curvature along its mode. DFT relaxations from its two sides gave the structures before and after it. Those could stop at 0.05 eV/Å, so either may be a shelf and no true minimum.", "top_above_the_reactants_eV": {"rev-vdW-DF2": 0.8, "r²SCAN+rVV10": 0.73, "optB88-vdW": 0.92, "RPBE": 1.07, "range": "0.34 eV, 39% of their mean size (0.19 eV without RPBE)"}, "top_above_the_free_molecule_eV": {"rev-vdW-DF2": 0.06, "r²SCAN+rVV10": -0.22, "optB88-vdW": 0.11, "RPBE": 1.19, "range": "1.41 eV, 357% of their mean size (0.33 eV without RPBE)", "signs": "differ"}, "reaction_energy_eV": {"rev-vdW-DF2": -0.1, "r²SCAN+rVV10": -0.28, "optB88-vdW": 0.01, "RPBE": 0.2, "range": "0.48 eV, 325% of their mean size (0.29 eV without RPBE)", "signs": "differ, but only by RPBE's"}, "rates": {"about": "By transition-state theory, at kT/h over the highest in free energy of the top and the two sides, with no tunnelling, diffusion or count of equivalent paths. Where two fragments meet, a constant is per site, and is to be multiplied by both coverages. The adsorbate's atoms vibrate harmonically on a rigid slab, with imaginary modes and those under 50 cm⁻¹ raised to that, which understates the entropy of what is loosely bound.", "°C": [200, 300, 400], "forward": {"rev-vdW-DF2_zero_point_change_to_the_top_eV": -0.14, "rev-vdW-DF2_prefactor_over_the_top_at_300_°C_per_s": "1.0e+12", "log10_rate_constant_per_s": {"rev-vdW-DF2": [4.9, 6.2, 7.1], "r²SCAN+rVV10": [5.7, 6.9, 7.7], "optB88-vdW": [3.7, 5.2, 6.2], "RPBE": [2.1, 3.8, 5.1], "range": [3.6, 3.1, 2.6], "range_without_RPBE": [2.0, 1.7, 1.5]}}, "backward": {"rev-vdW-DF2_zero_point_change_to_the_top_eV": -0.01, "rev-vdW-DF2_prefactor_over_the_top_at_300_°C_per_s": "1.7e+13", "log10_rate_constant_per_s": {"rev-vdW-DF2": [3.6, 5.3, 6.5], "r²SCAN+rVV10": [2.5, 4.4, 5.8], "optB88-vdW": [3.5, 5.3, 6.5], "RPBE": [3.9, 5.6, 6.8], "range": [1.4, 1.2, 1.0], "range_without_RPBE": [1.1, 0.9, 0.7]}}, "from_the_gas": {"about": "Of an ideal gas that is trapped at every collision, and then either leaves or takes this step, on 15 sites a nm².", "collisions_per_site_and_s_at_10_Pa": [10000.0, 9500.0, 8700.0], "log10_chance_per_collision": {"rev-vdW-DF2": [-4.2, -4.1, -4.0], "r²SCAN+rVV10": [-1.2, -1.7, -2.0], "optB88-vdW": [-4.7, -4.6, -4.4], "RPBE": [-16.2, -14.1, -12.5], "range": [15.0, 12.4, 10.5], "range_without_RPBE": [3.5, 2.9, 2.4]}}}, "in_rev-vdW-DF2": {"apart": {"CH3CH(CH3)OH*": "O to 1 Pt", "CH3CH(CH2)OH*": "C to 1 Pt; O to 1 Pt", "H*": "H to 3 Pt"}, "along_the_path": {"before": {"eV_against_the_top_on_the_structures_mesh": -0.82, "parting_C1–H3_Å": 1.11, "bonded": "O to 1 Pt"}, "top": {"eV_against_the_top_on_the_structures_mesh": 0.0, "parting_C1–H3_Å": 1.46, "bonded": "C to 1 Pt; H to 1 Pt"}, "after": {"eV_against_the_top_on_the_structures_mesh": -0.87, "parting_C1–H3_Å": 3.57, "bonded": "C to 1 Pt; H to 3 Pt; O to 1 Pt"}}, "at_the_top": {"bonds_to_the_slab_Å": {"C1–Pt(s)": [2.27], "H3–Pt(s)": [1.68]}, "own_bonds_Å": {"C1–C5": 1.51, "C5–C7": 1.52, "C5–O11": 1.46}, "bader_charge_e": 0.21, "bader_charges_e": {"C1": -0.12, "C5": 0.45, "C7": 0.02, "O11": -1.01}, "work_function_eV": {"clean": 5.95, "with_it": 4.87}, "d_band_centre_of_the_bonded_atoms_when_clean_eV": -2.18, "largest_move_of_a_slab_atom_Å": 0.14, "wavenumbers_cm-1": "925i 44 73 102 141 159 243 252 401 445 478 506 597 746 805 914 957 1043 1062 1100 1153 1231 1293 1340 1356 1385 1438 1440 1690 2811 2944 2947 3014 3020 3026 3592", "structure_Å": "C1 0.00 0.00 2.38; H2 -0.65 0.70 2.94; H3 -0.21 0.98 1.31; H4 -0.41 -1.01 2.51; C5 1.44 0.08 2.83; H6 2.02 -0.74 2.36; C7 1.56 -0.01 4.35; H8 1.16 -0.97 4.70; H9 1.01 0.81 4.83; H10 2.62 0.05 4.66; O11 1.99 1.35 2.37; H12 2.94 1.38 2.60; Pt(s) -0.19 -0.21 0.12"}}, "notes": ["In RPBE the reactant lies above the free molecule at this structure, so that method's rates here mean little.", "No barrier was sought between the gas and its adsorbed state."], "run_times": ["a search for a fragment's poses with the learned potential PET-MAD (88 atoms): 677 s on 16 vCPUs (Intel Xeon).", "a search for a step's saddles with the learned potential PET-MAD (88 atoms): 804 s on 16 vCPUs (AMD EPYC).", "rev-vdW-DF2 search for a saddle and its ends in our DFT code, with the learned potential PET-MAD choosing the steps (88 atoms): 1,135 s on 16 vCPUs (AMD EPYC).", "rev-vdW-DF2 relaxation of a slab in our DFT code (76 atoms): 85 s on 16 vCPUs (Intel Xeon).", "rev-vdW-DF2 single point on a slab in our DFT code, with a search for lower electronic states, 3 runs (76 to 88 atoms): 26 to 1,469 s each on 16 vCPUs (AMD EPYC, Intel Xeon).", "r²SCAN+rVV10 single point on a slab in our DFT code, with a search for lower electronic states, 2 runs (76 to 88 atoms): 201 to 963 s each on 16 vCPUs (AMD EPYC, Intel Xeon).", "optB88-vdW single point on a slab in our DFT code, with a search for lower electronic states, 2 runs (76 to 88 atoms): 106 to 261 s each on 16 vCPUs (AMD EPYC, Intel Xeon).", "RPBE single point on a slab in our DFT code, with a search for lower electronic states, 2 runs (76 to 88 atoms): 88 to 235 s each on 16 vCPUs (Intel Xeon).", "searches for saddles and their ends with a learned potential, and not DFT (88 atoms): 15 s on one shared H100.", "rev-vdW-DF2 force constants of an adsorbate by finite differences in our DFT code, 2 runs (88 atoms): 780 to 1,093 s each on 16 vCPUs (AMD EPYC, Intel Xeon)."]}